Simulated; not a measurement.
{"formula": "Sr2FeSbO6", "space_group": "Fm-3m", "property": "relaxed structure and formation energy", "method": {"name": "r²SCAN+U (U = 2.5 eV on Fe)", "program": "dft", "known_error": "On oxides and halides with a U in our tests, it missed measured formation enthalpies by 0.03 eV per atom and volumes by 1% on average. Its competing phases and elements may have used any of our builds. Put on one zero, their energies agreed within 0.13 meV per atom in nine of ten, but about one magnetic run in fifty ended in another state."}, "notes": ["A learned potential took the relaxation's first steps, and DFT finished it. No distortion of lower symmetry was looked for, except any that an order of spins or orbitals brings, so the crystal may be unstable against one.", "The values with spin–orbit coupling rest on a further run, with no atom moved and the spins started along c. All the others leave it out.", "The hull is built from a list of measured and predicted phases of these elements, in the same method. Most of those were relaxed by a learned potential and then loosely by DFT, which in a few left the potential's cell as it was.", "The energies of the metals with a U, and of O₂, F₂ and Cl₂, each have a shift that is fitted to measured formation enthalpies.", "The formation energy is relative to fcc Sr (ferromagnetic in r²SCAN, unlike the real metal; the moments lower that metal by about 8 meV per Sr atom), Fe's fitted energy, rhombohedral Sb and O₂'s fitted energy.", "The relaxed crystal is itself among the listed phases, one from the Materials Project.", "Its gap is called direct or indirect in the zone of the magnetic cell, which is twice as large as the crystal's primitive cell and folds its bands.", "In our tests on oxides, the gap in r²SCAN with a U missed measured ones by 0.5 eV on average, and was about as often too wide as too narrow.", "r²SCAN+U can choose the wrong magnetic order, or give one to a crystal that really has none."], "values": {"formation_energy_eV_per_atom": -2.456, "energy_above_hull_meV_per_atom": 8, "band_gap_eV": 2.47, "gap_is_direct": true, "least_direct_gap_eV": 2.47, "density_g_per_cm3": 5.96, "volume_Å3_per_atom": 12.51, "magnetic_order": "antiferromagnetic", "kind_of_order_is_decided_in_this_method": true, "net_moment_μB_per_formula_unit": 0.0, "formation_energy_with_spin_orbit_eV_per_atom": -2.452, "band_gap_with_spin_orbit_eV": 2.47, "dimensions_of_bonding": 3, "is_polar": false, "nearest_neighbours_Å": {"Sb–O": 1.97, "Fe–O": 2.0, "Sr–O": 2.81}, "neighbours": {"Sr": "12 O at 2.81 Å [SrO₁₂ cuboctahedron]", "Fe": "6 O at 2.00 Å [FeO₆ octahedron]", "Sb": "6 O at 1.97 Å [SbO₆ octahedron]", "O": "1 Sb at 1.97 Å, 1 Fe at 2.00 Å (Sb–O–Fe 180°) and 4 Sr at 2.81 Å"}, "shortest_distances_of_other_pairs_Å": {"Sr–Fe": 3.44, "Sr–Sb": 3.44, "Sr–Sr": 3.97, "Fe–Sb": 3.97}, "lowest_mixture_of_other_formulas": [{"formula": "Sr2Sb2O7", "space_group": "Imma", "share_of_atoms": 0.55, "formation_energy_eV_per_atom": -2.429, "structure_is_from": "the Materials Project"}, {"formula": "Sr2Fe2O5", "space_group": "Ima2", "share_of_atoms": 0.45, "formation_energy_eV_per_atom": -2.415}], "energy_above_that_mixture_meV_per_atom": -33}, "structure": {"cell": {"a": 7.939}, "sites": [["Sr", "8c", 0.25, 0.25, 0.25], ["Fe", "4a", 0, 0, 0], ["Sb", "4b", 0.5, 0.5, 0.5], ["O", "24e", 0.2519, 0, 0]], "relaxed_in": "r²SCAN+U (U = 2.5 eV on Fe)", "before_relaxation": {"source": "a calculated one from the Open Quantum Materials Database", "space_group": "Fm-3m", "cell": {"a": 7.936}, "sites": [["Sr", "8c", 0.25, 0.25, 0.25], ["Fe", "4a", 0, 0, 0], ["Sb", "4b", 0.5, 0.5, 0.5], ["O", "24e", 0.2506, 0, 0]]}}, "notes_on_the_results": {"notes": ["Through its 12 O, Sr shares faces with 6 Sr, 4 Fe and 4 Sb, and corners with 12 Sr. Through its 6 O, Fe shares faces with 8 Sr, and corners with 6 Sb. Through its 6 O, Sb shares faces with 8 Sr, and corners with 6 Fe.", "The crystal lies 8 meV per atom above another structure of this formula, one from Alexandria in space group P2_1/c. That structure has a formation energy of −2.463 eV per atom and 12.5 Å³ per atom, and is listed with 20 atoms in its primitive cell. On its own mesh of k-points, that structure's gap is 2.5 eV in r²SCAN+U (a full calculation may find another magnetic order, and a gap that differs by about 1 eV).", "Occupations of the d shells' natural orbitals, out of 1 for each spin, with U = 2.5 eV on Fe: Fe, majority 1.00 × 3, 0.99, 0.98 and minority 0.23 × 2, 0.11 × 3."]}, "run_times": {"relaxation_and_ground_state": ["The learned potential PET-OMat, first guess at the structure, which DFT may not use (10 atoms): 9 s on 4 vCPUs (AMD EPYC).", "r²SCAN+U single point, 7 runs (spin-polarised): from 6 s (10 atoms, 4×4×4 k-mesh, light settings) to 12 s (20 atoms, 32 k-points, light settings) on 4 vCPUs (AMD EPYC), summing to 62 s.", "r²SCAN+U single point (20 atoms, 150 k-points, spin-polarised): 10 s on 16 vCPUs (AMD EPYC).", "r²SCAN+U relaxation (10 atoms, 4×4×4 k-mesh, spin-polarised, 5 steps): 9 s on 4 vCPUs (AMD EPYC).", "r²SCAN+U relaxation (20 atoms, 36 k-points, spin-polarised, 4 steps): 11 s on 16 vCPUs (AMD EPYC).", "r²SCAN+U single point (10 atoms, 4×4×4 k-mesh, light settings): 4 s on 4 vCPUs (AMD EPYC).", "r²SCAN+U single point with band energies, 2 runs (20 atoms, 150 k-points, spin-polarised): 9 s (bands at 16 k-points) and 15 s (bands at 46 k-points) on 16 vCPUs (AMD EPYC).", "r²SCAN+U single point with band energies (20 atoms, 36 k-points, bands at 10 k-points, spin-polarised): 19 s on 4 vCPUs (AMD EPYC).", "r²SCAN+U+SOC single point with band energies (20 atoms, 36 k-points, bands at 10 k-points): 15 s on 16 vCPUs (AMD EPYC).", "Together these used 23 vCPU-minutes."]}}